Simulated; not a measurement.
{"formula": "Bi2Se2S", "space_group": "R-3m", "property": "a calculation that gave no result", "of": {"calculation": "an absorption spectrum with spin–orbit coupling", "settings": {"gap": "HSE06", "wavelength": 589, "thickness": 500}}, "method": {"name": "an absorption spectrum with spin–orbit coupling, for the crystal as relaxed in r²SCAN+rVV10", "program": "dft"}, "notes": ["The remaining notes are on the crystal's structure and ground state.", "The ground state's two gaps alone don't show whether spin–orbit coupling has inverted the bands.", "Without spin–orbit coupling, the gap in r²SCAN+rVV10 of a compound of Pb, Bi or Po can be far wider than the real one, as it is in PbTe and Bi₂Te₃.", "With spin–orbit coupling a gap in r²SCAN+rVV10 is usually too narrow, unless the bands are inverted, so it needn't be nearer the real one than the gap without."], "caution": "The crystal's structure or ground state is in some doubt; see the notes after the results.", "structure": {"cell": {"a": 4.096, "c": 28.965}, "sites": [["Bi", "6c", 0, 0, 0.3962], ["Se", "6c", 0, 0, 0.216], ["S", "3a", 0, 0, 0]], "relaxed_in": "r²SCAN+rVV10", "starting_structure": "a calculated one from the Alexandria database"}, "ground_state": {"method": "r²SCAN+rVV10", "program": "dft", "energy_above_hull_meV_per_atom": 0, "magnetic_order": "none"}, "notes_on_the_results": {"notes": ["With spin–orbit coupling r²SCAN's bands have no gap, against 0.62 eV without it, and a metal's spectrum with the coupling hasn't been set up here.", "The remaining notes are on the crystal's structure and ground state.", "Learned potentials relaxed some other structures of this formula and put them higher, and DFT didn't calculate them, so one may still be lower."]}, "run_times": {"this_calculation": ["r²SCAN single point, 2 runs (5 atoms): 2 s (100 k-points) and 4 s (338 k-points) on 4 vCPUs (AMD EPYC).", "r²SCAN single point with band energies, 2 runs (5 atoms, 200 k-points): 3 s (bands at 7 k-points) and 6 s (bands at 104 k-points) on 4 vCPUs (AMD EPYC).", "r²SCAN+SOC single point with band energies (5 atoms, 121 k-points, with a search for the band edges): 15 s on 16 vCPUs (AMD EPYC).", "Together these used 5.0 vCPU-minutes."]}}